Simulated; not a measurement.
{"material": "amorphous Hf₁O₁.₇₁N₀.₁₉ on monolayer MoS₂", "family": "amorphous insulators on monolayer channels", "design": {"channel": "MoS2", "host": "Hf", "guest": null, "share": 0.3, "nitrogen": 0.1}, "what": "one periodic stack of amorphous Hf₁O₁.₇₁N₀.₁₉ and monolayer MoS₂, with two interfaces", "formula": "Hf38Mo12H8N8O68S24", "method": "A stack is periodic, with one perfect trigonal prismatic sheet of 12 formula units between the two faces of a film of the insulator. The film was melted and quenched alone by the learned potential PET-MAD, with every mass set to 25 u, and four hydrogens on each face, which extra anions balance (two H₂O in an oxide). Restraints kept it within 21 Å, the anions apart, and each hydrogen on an anion near its face. That potential, with D3's dispersion, laid the sheet on the film and set the stack's height. Then r²SCAN+rVV10 relaxed its atoms for up to about eight steps at Γ, and r²SCAN at one other k-point lined up the sheet and the film's middle by the potentials at their atoms. The insulator's edges are medians over 6 cells of the glass alone, which PET-MAD quenched and r²SCAN relaxed. They are from PBE0 with 1/ε∞ of exact exchange, in one snapshot of PET-MAD's zero-point and 300 K vibrations. The sheet is cut from the 2H crystal, as r²SCAN+rVV10 relaxes that. Its edges are the free sheet's in HSE06, each moved as spin–orbit coupling moves r²SCAN's. The code is our DFT code, but for the crystal, the spin–orbit shifts and the glass's ε∞, which are VASP's.", "check_against_measurements": {"summary": "This method failed its check, against 20 barriers for holes by photoemission on MoS₂ and WS₂ of one or more layers. A change of insulator was 1.31 eV off (root mean square), where 0.5 was allowed and predicting no change gives 1.28. The values were 1.0 eV off, and the worst, one each of TiO₂ and ZnO, 2.5 eV. Three changes of channel on silica were 0.95 eV off, against 0.57. Six conduction edges by internal photoemission were from 0.4 eV too low to 1.4 eV too high. These figures are from before hydrogen was tethered to the anions in the melt. The channel's gap, which the barrier for electrons subtracts, is unchecked, as are the density, the permittivity and the bonds.", "properties": {}}, "caveats": ["The barriers rest on the dipoles of the film's faces, which the potential and the assumed amount of hydrogen set, and the standard errors leave that out. The potential feels no long-range field, and nothing keeps a film unpolarised. So a stack's barriers are for the film's middle, between faces whose own can differ by 2 eV. An insulator that is grown on a sheet may meet it quite differently, and its screening of the sheet's gap isn't included.", "A stack has a gap if r²SCAN gives it over 0.3 eV at its one k-point. The others are averaged in, and the mean is unsound if they are the majority.", "By our own rule, a cell is partly crystallised if its cations' strongest Bragg peak is over half a perfect crystal's. Glassy ones have 0.15 to 0.4 of it, and some lie between.", "The hybrid's gaps of these glasses can miss those of real films by about 2 eV either way. Silica's is 9.9 eV against a measured 8.9 (Afanas'ev and Stesmans, 2000).", "The quick quench leaves defects in some films, such as molecules of water, or silicon with under four anions."], "against_photoemission": "This very pair wasn't compared. In the check's HfO₂ on multilayer MoS₂, the barrier for holes is 0.19 eV above the median of 2 series of measurements (whose values span 0.2 eV). Nitrogen moves the valence edge, and this design may miss by another amount.", "this_stack": {"electron_barrier_ev": 2.347, "hole_barrier_ev": 0.859, "r2scan_gap_at_one_k_point_ev": 1.878}, "mean_of_all_stacks": {"electron_barrier_ev": 2.334, "hole_barrier_ev": 0.873, "percent_with_a_gap": 100.0}, "partly_crystallised": false, "strongest_bragg_peak_of_the_cations": 0.281, "closest_pair_across_without_hydrogen": {"atoms": "S–N", "angstrom": 3.04}, "hydrogens_on_no_anion": 0, "oxygens_with_two_or_more_hydrogens": 0, "quench_ps": 13.8, "structure_from_learned_potential": {"lattice_angstrom": [[11.0, 0.0, 0.0], [-5.5, 9.526, 0.0], [0.0, 0.0, 24.028]], "sites_fractional": [["Mo", 0.1568, 0.6639, 0.0706], ["S", 0.8241, 0.3297, 0.0054], ["S", 0.8206, 0.325, 0.1341], ["Mo", 0.3237, 0.9961, 0.0707], ["S", 0.9901, 0.6631, 0.0054], ["S", 0.9924, 0.6678, 0.1337], ["Mo", 0.1557, 0.1623, 0.0719], ["S", 0.8213, 0.8281, 0.0059], ["S", 0.8242, 0.8303, 0.1355], ["Mo", 0.3223, 0.4964, 0.0727], ["S", 0.9905, 0.1631, 0.0065], ["S", 0.9879, 0.1619, 0.136], ["Mo", 0.489, 0.8289, 0.0705], ["S", 0.1571, 0.496, 0.0069], ["S", 0.1533, 0.4972, 0.1367], ["Mo", 0.489, 0.3284, 0.0724], ["S", 0.1574, 0.9979, 0.0061], ["S", 0.1564, 0.9949, 0.1355], ["Mo", 0.6564, 0.6638, 0.0717], ["S", 0.3225, 0.3302, 0.0085], ["S", 0.3223, 0.3289, 0.1374], ["Mo", 0.8229, 0.9953, 0.0704], ["S", 0.4886, 0.6608, 0.007], ["S", 0.4904, 0.6648, 0.1365], ["Mo", 0.6553, 0.1616, 0.0696], ["S", 0.3232, 0.8298, 0.0058], ["S", 0.3233, 0.8301, 0.1353], ["Mo", 0.8241, 0.4962, 0.0708], ["S", 0.4889, 0.1639, 0.0061], ["S", 0.4901, 0.1611, 0.1357], ["Mo", 0.9896, 0.8305, 0.0698], ["S", 0.6546, 0.4962, 0.008], ["S", 0.6577, 0.4971, 0.1364], ["Mo", 0.9893, 0.3289, 0.071], ["S", 0.656, 0.995, 0.0054], ["S", 0.6562, 0.9959, 0.134], ["O", 0.0844, 0.1492, 0.4955], ["Hf", 0.5983, 0.1555, 0.3124], ["O", 0.7331, 0.382, 0.7475], ["Hf", 0.6636, 0.1974, 0.5486], ["O", 0.2163, 0.0053, 0.4786], ["O", 0.9791, 0.7818, 0.4862], ["O", 0.83, 0.9078, 0.4882], ["O", 0.9782, 0.8518, 0.3732], ["O", 0.8951, 0.0249, 0.3944], ["N", 0.0314, 0.5647, 0.7931], ["O", 0.9734, 0.1626, 0.6285], ["Hf", 0.6932, 0.9689, 0.6619], ["Hf", 0.3029, 0.3101, 0.8114], ["O", 0.8659, 0.6261, 0.6861], ["O", 0.4773, 0.392, 0.7738], ["O", 0.9409, 0.5564, 0.3459], ["Hf", 0.6595, 0.724, 0.5254], ["O", 0.0103, 0.9052, 0.589], ["Hf", 0.8412, 0.376, 0.4093], ["N", 0.9967, 0.4416, 0.6894], ["N", 0.9025, 0.5188, 0.2393], ["Hf", 0.3158, 0.208, 0.5126], ["O", 0.1115, 0.349, 0.2893], ["O", 0.3399, 0.3799, 0.4752], ["O", 0.35, 0.5913, 0.7225], ["Hf", 0.0466, 0.6585, 0.7189], ["Hf", 0.0636, 0.0112, 0.7493], ["N", 0.8704, 0.2826, 0.8195], ["O", 0.8711, 0.9013, 0.707], ["O", 0.9016, 0.2305, 0.4357], ["O", 0.5568, 0.0499, 0.4905], ["N", 0.75, 0.8765, 0.5981], ["Hf", 0.7039, 0.097, 0.7934], ["O", 0.6778, 0.4009, 0.3763], ["O", 0.9777, 0.5581, 0.4503], ["O", 0.4469, 0.2256, 0.4447], ["O", 0.6407, 0.9083, 0.7454], ["Hf", 0.8219, 0.8543, 0.3343], ["O", 0.5345, 0.1072, 0.8036], ["O", 0.7405, 0.6197, 0.7872], ["Hf", 0.3965, 0.1938, 0.6374], ["O", 0.1894, 0.715, 0.6545], ["O", 0.164, 0.2754, 0.3865], ["O", 0.4934, 0.8034, 0.6501], ["O", 0.6556, 0.8371, 0.3782], ["Hf", 0.3812, 0.8953, 0.6304], ["O", 0.4594, 0.6233, 0.5596], ["O", 0.245, 0.1031, 0.8008], ["O", 0.2232, 0.4652, 0.628], ["O", 0.6048, 0.3289, 0.6593], ["N", 0.2749, 0.5672, 0.4275], ["Hf", 0.7778, 0.305, 0.673], ["O", 0.8495, 0.3604, 0.5925], ["Hf", 0.0664, 0.5101, 0.6059], ["Hf", 0.7564, 0.5053, 0.2973], ["O", 0.4586, 0.494, 0.3582], ["Hf", 0.9713, 0.2073, 0.3506], ["O", 0.9317, 0.939, 0.8127], ["Hf", 0.342, 0.9914, 0.7734], ["Hf", 0.0113, 0.9526, 0.4446], ["O", 0.6341, 0.6516, 0.6799], ["O", 0.333, 0.8153, 0.7948], ["O", 0.4083, 0.0571, 0.3469], ["O", 0.21, 0.1192, 0.6842], ["O", 0.7215, 0.9617, 0.8473], ["O", 0.7274, 0.4565, 0.8849], ["Hf", 0.8397, 0.7686, 0.6384], ["Hf", 0.0428, 0.3858, 0.7705], ["O", 0.613, 0.3174, 0.271], ["N", 0.6122, 0.0813, 0.6225], ["O", 0.2915, 0.819, 0.4378], ["O", 0.639, 0.1044, 0.3939], ["O", 0.7884, 0.1537, 0.7144], ["O", 0.2162, 0.624, 0.319], ["Hf", 0.3692, 0.6561, 0.797], ["N", 0.6728, 0.5884, 0.4689], ["O", 0.1147, 0.2404, 0.7466], ["O", 0.3951, 0.0291, 0.6937], ["O", 0.747, 0.361, 0.4867], ["Hf", 0.1365, 0.8466, 0.5457], ["Hf", 0.7376, 0.8179, 0.7857], ["O", 0.0088, 0.6404, 0.5658], ["Hf", 0.2715, 0.4729, 0.3507], ["Hf", 0.8359, 0.5706, 0.5081], ["O", 0.5491, 0.687, 0.8212], ["O", 0.122, 0.8641, 0.7431], ["O", 0.1468, 0.4816, 0.5276], ["Hf", 0.5315, 0.4313, 0.4212], ["O", 0.2972, 0.7876, 0.553], ["O", 0.5994, 0.0176, 0.2635], ["O", 0.7416, 0.6775, 0.2938], ["Hf", 0.8308, 0.4465, 0.8202], ["Hf", 0.1673, 0.2704, 0.6582], ["O", 0.2524, 0.2289, 0.5886], ["O", 0.0503, 0.4234, 0.3829], ["O", 0.7531, 0.6313, 0.5736], ["Hf", 0.3525, 0.6783, 0.5021], ["Hf", 0.4234, 0.0346, 0.4265], ["O", 0.3673, 0.3287, 0.8871], ["Hf", 0.4322, 0.5902, 0.6486], ["Hf", 0.7163, 0.0129, 0.4515], ["Hf", 0.9232, 0.0432, 0.561], ["O", 0.294, 0.0017, 0.5924], ["Hf", 0.0196, 0.4742, 0.2887], ["Hf", 0.1319, 0.3548, 0.4637], ["O", 0.8376, 0.2809, 0.3234], ["O", 0.4921, 0.2395, 0.5571], ["O", 0.2271, 0.4528, 0.8193], ["Hf", 0.1464, 0.6492, 0.3974], ["Hf", 0.6212, 0.4761, 0.7153], ["O", 0.7981, 0.1127, 0.5277], ["O", 0.4128, 0.3941, 0.6662], ["O", 0.5562, 0.8106, 0.4811], ["O", 0.9097, 0.04, 0.2886], ["H", 0.5673, 0.7506, 0.3802], ["H", 0.5942, 0.0, 0.2241], ["H", 0.919, 0.0585, 0.2491], ["H", 0.861, 0.4834, 0.2012], ["H", 0.7313, 0.4872, 0.9225], ["H", 0.802, 0.0006, 0.8716], ["H", 0.6724, 0.5772, 0.8173], ["H", 0.4581, 0.3454, 0.8986]]}, "structure_after_r2scan": {"lattice_angstrom": [[11.0, 0.0, 0.0], [-5.5, 9.526, 0.0], [0.0, 0.0, 24.028]], "sites_fractional": [["Mo", 0.0757, 0.6479, 0.0661], ["S", 0.7433, 0.3145, 0.0012], ["S", 0.7411, 0.3127, 0.1307], ["Mo", 0.2429, 0.9812, 0.0657], ["S", 0.9091, 0.6475, 0.0009], ["S", 0.9094, 0.65, 0.1305], ["Mo", 0.0761, 0.148, 0.0665], ["S", 0.742, 0.8144, 0.0005], ["S", 0.7433, 0.8154, 0.1309], ["Mo", 0.2428, 0.4808, 0.0666], ["S", 0.9101, 0.1483, 0.001], ["S", 0.9085, 0.1468, 0.1314], ["Mo", 0.4084, 0.8135, 0.0655], ["S", 0.0765, 0.4807, 0.0014], ["S", 0.0761, 0.4813, 0.1313], ["Mo", 0.4088, 0.314, 0.0663], ["S", 0.0767, 0.9824, 0.0008], ["S", 0.0761, 0.9805, 0.1309], ["Mo", 0.576, 0.6486, 0.0662], ["S", 0.2419, 0.3143, 0.0017], ["S", 0.2428, 0.3141, 0.1318], ["Mo", 0.7426, 0.9812, 0.0656], ["S", 0.4087, 0.6465, 0.0009], ["S", 0.4095, 0.6484, 0.1313], ["Mo", 0.5751, 0.1475, 0.0656], ["S", 0.2421, 0.814, 0.0007], ["S", 0.2425, 0.8144, 0.1309], ["Mo", 0.7429, 0.4813, 0.0662], ["S", 0.409, 0.1483, 0.0006], ["S", 0.4091, 0.1471, 0.131], ["Mo", 0.9093, 0.815, 0.0654], ["S", 0.5759, 0.4819, 0.0018], ["S", 0.576, 0.4815, 0.1313], ["Mo", 0.9094, 0.3141, 0.0663], ["S", 0.5755, 0.9809, 0.0004], ["S", 0.5749, 0.9801, 0.1299], ["O", 0.1135, 0.1528, 0.4964], ["Hf", 0.631, 0.1642, 0.3139], ["O", 0.7484, 0.3793, 0.7516], ["Hf", 0.6967, 0.2044, 0.55], ["O", 0.245, 0.0095, 0.4801], ["O", 0.006, 0.7861, 0.4885], ["O", 0.859, 0.9126, 0.4896], ["O", 0.0087, 0.8569, 0.3743], ["O", 0.927, 0.0316, 0.3957], ["N", 0.0437, 0.5562, 0.7968], ["O", 0.9972, 0.1636, 0.6313], ["Hf", 0.7336, 0.982, 0.6644], ["Hf", 0.3154, 0.3091, 0.8114], ["O", 0.8934, 0.6329, 0.6925], ["O", 0.4884, 0.3865, 0.7734], ["O", 0.9676, 0.5637, 0.3459], ["Hf", 0.689, 0.7293, 0.5275], ["O", 0.0393, 0.9106, 0.5916], ["Hf", 0.8708, 0.3828, 0.4108], ["N", 0.0212, 0.4504, 0.6907], ["N", 0.9273, 0.5149, 0.2381], ["Hf", 0.3458, 0.2115, 0.5142], ["O", 0.1384, 0.356, 0.2901], ["O", 0.3703, 0.3836, 0.4768], ["O", 0.3814, 0.5995, 0.7216], ["Hf", 0.0778, 0.6639, 0.7248], ["Hf", 0.0731, 0.0155, 0.7506], ["N", 0.8736, 0.2829, 0.8286], ["O", 0.8837, 0.9081, 0.7072], ["O", 0.934, 0.2389, 0.4365], ["O", 0.587, 0.0541, 0.4929], ["N", 0.7796, 0.8806, 0.5988], ["Hf", 0.7123, 0.1019, 0.7965], ["O", 0.705, 0.4027, 0.377], ["O", 0.0071, 0.5653, 0.4513], ["O", 0.4777, 0.2292, 0.4467], ["O", 0.6622, 0.9231, 0.7457], ["Hf", 0.8538, 0.8608, 0.335], ["O", 0.5313, 0.0885, 0.8082], ["O", 0.7438, 0.621, 0.7912], ["Hf", 0.4236, 0.1984, 0.6391], ["O", 0.2174, 0.7196, 0.6571], ["O", 0.194, 0.2848, 0.3876], ["O", 0.5295, 0.8164, 0.6484], ["O", 0.6884, 0.8373, 0.3806], ["Hf", 0.4, 0.8898, 0.6345], ["O", 0.4875, 0.629, 0.5596], ["O", 0.2529, 0.1012, 0.8033], ["O", 0.2495, 0.47, 0.6295], ["O", 0.6303, 0.3377, 0.6608], ["N", 0.3017, 0.5714, 0.4287], ["Hf", 0.7994, 0.3089, 0.6733], ["O", 0.878, 0.3741, 0.593], ["Hf", 0.0941, 0.5174, 0.6083], ["Hf", 0.7854, 0.5102, 0.2986], ["O", 0.489, 0.5027, 0.3615], ["Hf", 0.0001, 0.2141, 0.3521], ["O", 0.941, 0.9379, 0.8136], ["Hf", 0.3477, 0.9927, 0.7701], ["Hf", 0.0395, 0.9563, 0.446], ["O", 0.66, 0.6541, 0.68], ["O", 0.3134, 0.7982, 0.7767], ["O", 0.4402, 0.0614, 0.3481], ["O", 0.2421, 0.129, 0.6885], ["O", 0.7359, 0.9671, 0.849], ["O", 0.7401, 0.4727, 0.889], ["Hf", 0.8674, 0.7705, 0.6406], ["Hf", 0.0351, 0.3653, 0.77], ["O", 0.6408, 0.323, 0.2719], ["N", 0.6666, 0.1088, 0.6285], ["O", 0.3221, 0.823, 0.4405], ["O", 0.6686, 0.1064, 0.3957], ["O", 0.834, 0.1781, 0.7238], ["O", 0.2459, 0.633, 0.3201], ["Hf", 0.3645, 0.6497, 0.7947], ["N", 0.7033, 0.5917, 0.4709], ["O", 0.1262, 0.2366, 0.7461], ["O", 0.4249, 0.0369, 0.6936], ["O", 0.7767, 0.3651, 0.4878], ["Hf", 0.165, 0.8535, 0.5473], ["Hf", 0.7439, 0.8214, 0.788], ["O", 0.0382, 0.6497, 0.5689], ["Hf", 0.3015, 0.4803, 0.3518], ["Hf", 0.8655, 0.5743, 0.511], ["O", 0.5485, 0.6987, 0.8218], ["O", 0.1309, 0.8709, 0.74], ["O", 0.1737, 0.485, 0.529], ["Hf", 0.5607, 0.4355, 0.4235], ["O", 0.3236, 0.7901, 0.5559], ["O", 0.6444, 0.0347, 0.263], ["O", 0.7748, 0.6844, 0.2942], ["Hf", 0.8443, 0.45, 0.8249], ["Hf", 0.1965, 0.2763, 0.6594], ["O", 0.275, 0.2277, 0.5899], ["O", 0.0776, 0.4315, 0.3811], ["O", 0.7816, 0.6357, 0.5759], ["Hf", 0.382, 0.6873, 0.5026], ["Hf", 0.456, 0.0401, 0.428], ["O", 0.3823, 0.3361, 0.8874], ["Hf", 0.4616, 0.5974, 0.6478], ["Hf", 0.747, 0.0177, 0.4538], ["Hf", 0.9543, 0.0474, 0.563], ["O", 0.3242, 0.0054, 0.5942], ["Hf", 0.0491, 0.4807, 0.2905], ["Hf", 0.1622, 0.359, 0.4664], ["O", 0.8635, 0.2858, 0.3255], ["O", 0.5207, 0.2433, 0.5593], ["O", 0.2317, 0.4441, 0.8147], ["Hf", 0.1757, 0.6554, 0.3983], ["Hf", 0.6418, 0.4793, 0.718], ["O", 0.8301, 0.1193, 0.5289], ["O", 0.4381, 0.4005, 0.6658], ["O", 0.586, 0.8159, 0.482], ["O", 0.93, 0.0459, 0.2899], ["H", 0.6046, 0.7468, 0.3851], ["H", 0.5981, 0.9917, 0.2287], ["H", 0.9077, 0.0619, 0.2524], ["H", 0.8697, 0.4549, 0.2059], ["H", 0.7601, 0.5202, 0.924], ["H", 0.8214, 0.0107, 0.8705], ["H", 0.6771, 0.5765, 0.8215], ["H", 0.4767, 0.36, 0.8969]]}, "definitions": "The barrier for holes is the channel's valence edge less the insulator's, and that for electrons is the insulator's conduction edge less the channel's. By our own rule, the glass's valence edge passes over one filled level for every 20 anions, which in oxides usually puts it 0.2 to 0.7 eV under the highest, and with nitrogen can put it further. Its conduction edge passes over up to as many empty levels that are spread over fewer than ten atoms.", "run_times": ["r²SCAN and HSE06 on the channel in our DFT code, 2 runs (3 to 12 atoms): 8 to 30 s each on 16 vCPUs (AMD EPYC, Intel Xeon).", "melt, quench and vibrations of the glass with PET-MAD, 6 runs (99 atoms): 1,754 to 2,446 s each on 4 vCPUs (AMD EPYC).", "r²SCAN relaxation of the glass in our DFT code, 6 runs (99 atoms): 129 to 827 s each on 16 vCPUs (AMD EPYC, Intel Xeon).", "levels of the glass in our DFT code, once with HSE06 and twice with dielectric-dependent PBE0, 6 runs (99 atoms): 423 to 873 s each on 16 vCPUs (AMD EPYC, Intel Xeon).", "melt and quench of the film with PET-MAD, 16 runs (122 atoms): 1,343 to 2,650 s each on 4 vCPUs (AMD EPYC).", "relaxation of the sheet on the film with PET-MAD and D3, 16 runs (158 atoms): 455 to 1,662 s each on 4 vCPUs (AMD EPYC).", "r²SCAN+rVV10 relaxation of the stack in our DFT code, 16 runs (158 atoms): 114 to 162 s each on 16 vCPUs (AMD EPYC)."]}